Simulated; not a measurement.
{"formula": "SnGeF6", "space_group": "Fm-3m", "property": "elastic stiffness", "method": {"name": "r²SCAN, from the stresses under strains of about 1% with the atoms relaxed, at 0 K", "program": "dft", "known_error": "In our tests of r²SCAN on semiconductors and insulators without moments, the bulk modulus was typically 6% from the measured one (167 crystals), and the shear modulus 4%, mostly too high (57)."}, "notes": ["The constants are the independent ones, in Voigt's notation.", "The first three moduli are a polycrystal's, as Hill's means of Reuss's and Voigt's bounds, and they give the sound speeds and the Debye temperature. The hydrostatic bulk modulus is a single crystal's, in the limit of zero pressure. The minimum conductivity is Cahill's estimate of what vibrations alone would carry in the same solid fully disordered, at high temperature, and isn't the crystal's.", "An elastically stable crystal can still have unstable vibrations.", "The values leave out spin–orbit coupling.", "The remaining notes are on the crystal's structure and ground state.", "The gap of a halide in r²SCAN is typically 25 to 35% too narrow, by our tests."], "caution": "Some of these results are doubtful; see the notes after them.", "structure": {"cell": {"a": 8.378}, "sites": [["Sn", "4a", 0, 0, 0], ["Ge", "4b", 0.5, 0.5, 0.5], ["F", "24e", 0.2845, 0, 0]], "relaxed_in": "r²SCAN", "starting_structure": "a calculated one, made by putting other elements into a structure from the Materials Project or the Crystallography Open Database and relaxing it with the learned potential PET-OMat"}, "values": {"bulk_modulus_GPa": 58.4, "shear_modulus_GPa": 15.5, "young_modulus_GPa": 42.7, "poisson_ratio": 0.38, "elastically_stable": true, "elastic_constants_GPa": {"C11": 131, "C12": 22.0, "C44": 4.2}, "density_g_per_cm3": 3.45, "hydrostatic_bulk_modulus_GPa": 58.4, "bulk_modulus_bounds_GPa": [58.4, 58.4], "shear_modulus_bounds_GPa": [6.7, 24.3], "universal_anisotropy_index": 13, "bulk_over_shear_modulus": 3.76, "young_moduli_along_x_y_z_GPa": [125, 125, 125], "linear_compressibilities_along_x_y_z_per_TPa": [5.71, 5.71, 5.71], "longitudinal_sound_speed_km_per_s": 4.79, "transverse_sound_speed_km_per_s": 2.12, "mean_sound_speed_km_per_s": 2.39, "debye_temperature_K": 270, "minimum_lattice_thermal_conductivity_W_per_m_K": 0.72}, "ground_state": {"method": "r²SCAN", "program": "dft", "energy_above_hull_meV_per_atom": 51, "magnetic_order": "none"}, "notes_on_the_results": {"notes": ["The crystal is so anisotropic that its polycrystal's shear modulus, and what follows from that, is only a rough guide.", "The remaining notes are on the crystal's structure and ground state.", "The crystal lies 51 meV per atom above another structure of this formula, one from Alexandria in space group C2/c."]}, "run_times": {"this_property": ["r²SCAN relaxation in a fixed cell for the elastic constants, 2 runs (8 atoms, 5×5×5 k-mesh): 13 s (3 steps) and 14 s (4 steps) on 4 vCPUs (AMD EPYC)."]}}